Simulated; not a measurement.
{"formula": "AgPtPS2", "space_group": "Cmc2_1", "property": "piezoelectric response", "method": {"name": "r²SCAN, from the Berry phases and stresses of strained cells, the Born charges and the vibrations at Γ, at 0 K", "program": "dft", "known_error": "In our tests of r²SCAN on three crystals like wurtzite, d₃₃ was 2 to 20% from the measured one, and a soft crystal's coefficients, or those whose electrons' and atoms' parts largely cancel, can be much further off."}, "notes": ["The coefficients are the independent ones of one domain, in Voigt's notation, with x along a and y in the plane of a and b. e is for a held strain, and d for a free crystal. Both change sign in the inverted crystal.", "The values leave out spin–orbit coupling.", "The remaining notes are on the crystal's structure and ground state.", "r²SCAN puts Cu's and Ag's filled d levels too high, so such a compound's gap is typically 0.6 to 1.1 eV too narrow, and can close."], "caution": "Some of these results are doubtful; see the notes after them.", "structure": {"cell": {"a": 3.687, "b": 17.321, "c": 5.755}, "sites": [["Ag", "4a", 0, 0.0349, 0], ["Pt", "4a", 0, 0.311, 0.0117], ["P", "4a", 0, 0.2682, 0.4057], ["S", "4a", 0, 0.1011, 0.6066], ["S", "4a", 0, 0.3645, 0.6268]], "relaxed_in": "r²SCAN", "starting_structure": "a calculated one, made by putting other elements into a structure from the Materials Project or the Crystallography Open Database and relaxing it with the learned potential PET-OMat"}, "values": {"largest_longitudinal_e_C_per_m2": 0.37, "largest_longitudinal_d_pC_per_N": null, "largest_shear_d_pC_per_N": null, "size_of_hydrostatic_d_pC_per_N": 0.2, "largest_longitudinal_g_mV_m_per_N": null, "largest_thickness_coupling_k2_percent": 0.4, "largest_shear_thickness_coupling_k2_percent": null, "largest_clamped_film_e31f_C_per_m2": 0.69, "largest_harvesting_figure_GPa": null, "e_C_per_m2": {"e15": 0.26, "e24": 0.29, "e31": 0.33, "e32": -0.14, "e33": -0.37}, "d_pC_per_N": null, "elastic_constants_GPa": {"C11": 164, "C12": 91.6, "C13": 55.7, "C22": 165, "C23": 71.4, "C33": 227, "C44": 11.1, "C55": 42.5, "C66": 28.8}}, "ground_state": {"method": "r²SCAN", "program": "dft", "energy_above_hull_meV_per_atom": 10, "magnetic_order": "none"}, "notes_on_the_results": {"notes": ["Strain coefficients, for a free crystal, as calculated but too unsure to count: d₁₅ = 6.1, d₂₄ = 26.5, d₃₁ = 3.9, d₃₂ = −2.2 and d₃₃ = −1.9 pC/N.", "The longitudinal e is largest in size along c, at −0.37 C/m². Of that, +0.24 comes from the electrons with the atoms held, and −0.61 from the atoms' shifts.", "A plate's most nearly longitudinal thickness vibration has a coupling k² of up to 0.4%, with the plate's normal along c. Along it, the static permittivity with the cell held is 17.4, and the stiffness against stretching is 227 GPa. A shear thickness vibration's k² is too unsure to count as a result, since a small error in the forces would change it by more than a quarter.", "In a film that its substrate holds in the plane, the transverse coefficient e₃₁,f, which is the charge on its faces for a stretch in the plane, is up to 0.69 C/m² in size, with the film's normal along (x, y, z) = (0.00, 0.97, 0.25). With that normal, e₃₁,f is −0.69 C/m² for a stretch along (x, y, z) = (0.00, −0.25, 0.97), against +0.03 for one across that. Of the −0.69, +0.46 comes from the electrons with the atoms held, and −1.15 from the atoms' shifts, to which the vibration at 50 cm⁻¹ (89% Ag, by kinetic energy) gives −0.88. Its square over the permittivity is too unsure to count as a result, since a small error in the forces would change that by more than a quarter.", "The strain coefficients d are too unsure to count one by one, since together they would change by more than a quarter with C₁₁, C₂₂, … C₆₆ each 1 GPa stiffer and the vibrations stiffer by their likely error. Most of that change comes from the vibrations, the lowest of which is at 39 cm⁻¹. So stiffened, the largest longitudinal d would be 6.0 pC/N, a plate's largest voltage coefficient g would be 42.0 mV m/N and the largest shear coefficient would be 18.5 pC/N. The hydrostatic coefficient, which is the polarisation that an equal pressure on all sides gives, is less sensitive, and is 0.2 pC/N in size. For a field along the polar axis, in whichever sense gives the larger result, the least of the three principal strain coefficients is −2.2 pC/N.", "Those oversensitive figures came out as follows: the shear k² 5.6%, e₃₁,f²/ε 3.5 GPa, the largest longitudinal d 9.0 pC/N, a plate's largest g 62.1 mV m/N and the largest shear coefficient 26.5 pC/N."]}, "run_times": {"this_property": ["r²SCAN DFPT Γ-point phonons, permittivity and Born charges with their ground state (10 atoms, 120 k-points, further k-points of its own for the field's response): 75 s on 16 vCPUs (AMD EPYC).", "r²SCAN single point with Berry-phase polarisation, 7 runs (10 atoms, 1,152 k-points): 25 to 40 s each on 16 vCPUs (AMD EPYC), summing to 4.0 min.", "Together these used 85 vCPU-minutes."]}}